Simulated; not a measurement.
{"formula": "ZrNiZnIn", "space_group": "F-43m", "property": "plasma frequency and Fermi velocity", "method": {"name": "r²SCAN", "program": "The DFT code and BoltzTraP2 26.3.1", "known_error": "In our tests on 28 metals, its plasma frequencies missed the measured ones by 13% in the median and were mostly too high, most of all in the magnets Fe and FeSn, at 1.7 and 2.6 times the measured."}, "notes": ["BoltzTraP2 interpolated the bands from 120 irreducible k-points. The sums over the Fermi surface are at 300 K, without spin–orbit coupling. The plasma frequency is Drude's, unscreened. All electrons are taken to have one mean free path λ, which isn't calculated. Correlations that make electrons heavier are left out."], "structure": {"cell": {"a": 6.406}, "sites": [["Zr", "4a", 0, 0, 0], ["Ni", "4c", 0.25, 0.25, 0.25], ["Zn", "4d", 0.75, 0.75, 0.75], ["In", "4b", 0.5, 0.5, 0.5]], "relaxed_in": "r²SCAN", "starting_structure": "a calculated one from the Alexandria database"}, "values": {"plasma_frequency_eV": 4.92, "rms_fermi_velocity_1e5_m_per_s": 6.51, "resistivity_times_mean_free_path_1e-16_ohm_m2": 13.4}, "ground_state": {"method": "r²SCAN", "program": "dft", "energy_above_hull_meV_per_atom": 81, "magnetic_order": "none"}, "notes_on_the_results": {"notes": ["On their own k-mesh, these sums have 0.36 states per eV and atom at the Fermi level."]}, "run_times": {"this_property": ["r²SCAN single point with band energies, 3 runs (4 atoms, 9×9×9 k-mesh): from 7 s (bands at 47 k-points) to 17 s (bands at 320 k-points) on 4 vCPUs (AMD EPYC), summing to 33 s.", "BoltzTraP2, band interpolation and Boltzmann transport, 2 runs (4 atoms): 6 s (1 band, 120 irreducible k-points) and 7 s (2 bands, 47 irreducible k-points) on 4 vCPUs (AMD EPYC).", "Together these used 3.1 vCPU-minutes."]}}